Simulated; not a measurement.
{"formula": "BaSr3Ag2", "space_group": "C2/m", "property": "electric field gradients and quadrupole couplings", "method": {"name": "r²SCAN", "program": "dft", "known_error": "In our tests on 74 crystals, 83 quadrupole couplings of various elements lay typically 10% from the measured ones, and within 25% four times in five, though small ones can be far off."}, "notes": ["The gradients are for atoms at rest. Vzz is the tensor's principal value of largest size. A coupling is the size of eQVzz/h, for the isotope's tabulated quadrupole moment Q (Stone, IAEA, INDC(NDS)-0833, 2021). A site's number counts its element's sites in the structure's order."], "values": {"sites": {"Ba": {"Vzz_1e21_V_per_m2": -3.03, "asymmetry": 0.72, "Vzz_axis": "towards a neighbouring Ag", "isotope": "137Ba", "quadrupole_coupling_size_MHz": 17.3, "highest_NQR_line_MHz": 9.35}, "Sr1": {"Vzz_1e21_V_per_m2": 2.81, "asymmetry": 0.33, "isotope": "87Sr", "quadrupole_coupling_size_MHz": 20.7, "highest_NQR_line_MHz": 3.43}, "Sr2": {"Vzz_1e21_V_per_m2": 3.84, "asymmetry": 0.53, "isotope": "87Sr", "quadrupole_coupling_size_MHz": 28.3, "highest_NQR_line_MHz": 4.61}, "Sr3": {"Vzz_1e21_V_per_m2": 3.74, "asymmetry": 0.49, "isotope": "87Sr", "quadrupole_coupling_size_MHz": 27.6, "highest_NQR_line_MHz": 4.51}, "Ag1": {"Vzz_1e21_V_per_m2": 5.84, "asymmetry": 0.01}, "Ag2": {"Vzz_1e21_V_per_m2": 4.88, "asymmetry": 0.66}}}, "structure": {"cell": {"a": 18.942, "b": 4.75, "c": 13.455, "beta": 122.9}, "sites": [["Ba", "4i", 0.1536, 0, 0.2435], ["Sr", "4i", 0.1566, 0, 0.7498], ["Sr", "4i", 0.4119, 0, 0.0622], ["Sr", "4i", 0.4133, 0, 0.5549], ["Ag", "4i", 0.2316, 0, 0.5461], ["Ag", "4i", 0.2324, 0, 0.0456]], "relaxed_in": "r²SCAN", "starting_structure": "a calculated one from the Alexandria database"}, "ground_state": {"method": "r²SCAN", "program": "dft", "energy_above_hull_meV_per_atom": 13, "magnetic_order": "none"}, "notes_on_the_results": {"notes": ["At Sr1, Sr2, Sr3, Ag1 and Ag2, a coarser mesh of k-points may change the gradient by up to a quarter, or by 0.04 × 10²¹ V/m² where it is small."]}, "run_times": {"this_property": ["r²SCAN single point with electric field gradients, 2 runs (12 atoms): 21 s (225 k-points) and 39 s (400 k-points) on 16 vCPUs (AMD EPYC)."]}}